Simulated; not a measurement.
{"formula": "CrNi2Ir", "space_group": "P4/mmm", "property": "orbital make-up of the electronic states", "method": {"name": "r²SCAN, with Löwdin's projections of the states", "program": "our DFT code", "known_error": "In our tests on 61 crystals, our DFT code and VASP agreed within 0.05 eV on a centre and 1 point on a share nine times in ten, but another choice of orbitals often changes a share by 10 to 60% of itself, and typically moves a centre by 0.1 eV, or by 0.3 for an early metal's d and 0.7 for a metal's p."}, "notes": ["Our DFT code projects the states on free atoms' orbitals, made orthogonal by Löwdin's method, and our own script averages over energy, so counts and shares are approximate.", "A shell's centre is the mean energy of the middle 80% of its filled states, over all its element's atoms, and its marks are the means around their 10% and 90% points. Its count includes its share of the bonds, so a formally empty shell has one too.", "Energies are from the Fermi level, and states are counted down to −12 eV, or −17 for Cr 3d. A shell may have gaps between its marks, so its centre is a mean and needn't be a level. Weight in a distant band can pull a mark far out, and the centre too.", "Densities of states are of both spins, and are converged to about 5%, except beside narrow peaks and in dips. Those at the Fermi level are averaged over about 0.1 eV, so beside a steep edge they take in its tail.", "The rest of the states lies in shells that aren't named, such as most elements' outer s, or in no orbital, as between the atoms. Most metals' empty p shells aren't projected on, so their neighbours' counts and shares take in part of that weight.", "These states are calculated without spin–orbit coupling, which would split Ir 5d.", "The remaining notes are on the crystal's structure and ground state.", "r²SCAN puts the magnetic metals Cr, Fe and Co too low in energy beside many of their compounds, so one that has been made can seem unstable, most of all where that element is among its competing phases.", "r²SCAN can give a metal moments that are too large, or that the real one lacks, and can choose the wrong order."], "structure": {"cell": {"a": 3.624, "c": 3.647}, "sites": [["Cr", "1a", 0, 0, 0], ["Ni", "2e", 0, 0.5, 0.5], ["Ir", "1c", 0.5, 0.5, 0]], "relaxed_in": "r²SCAN", "starting_structure": "a calculated one from the Alexandria database"}, "values": {"filled_shells": {"Cr 3d": {"electrons_per_atom": 5.0, "centre_eV": -2.55, "lower_mark_eV": -5.1, "upper_mark_eV": -0.5}, "Ni 3d": {"electrons_per_atom": 8.8, "centre_eV": -2.15, "lower_mark_eV": -4.3, "upper_mark_eV": -0.6}, "Ir 5d": {"electrons_per_atom": 8.0, "centre_eV": -3.56, "lower_mark_eV": -5.5, "upper_mark_eV": -0.8}}, "states_at_the_fermi_level_per_eV_per_atom": 1.0, "mean_states_per_eV_per_atom_in_ranges_from_the_fermi_level": {"−1.5 to 0 eV": 1.44, "−0.3 to 0 eV": 1.31, "0 to 0.3 eV": 0.81, "0 to 1.5 eV": 0.8}, "shares_at_the_fermi_level_percent": {"Ni 3d": 49, "Cr 3d": 24, "Ir 5d": 22, "the rest": 5}, "states_at_the_fermi_level_per_eV_per_atom_of_its_element": {"Cr 3d": 0.95, "Ni 3d": 0.98, "Ir 5d": 0.87}}, "ground_state": {"method": "r²SCAN", "program": "our DFT code", "energy_above_hull_meV_per_atom": 51, "magnetic_order": "ferrimagnetic"}, "notes_on_the_results": {"notes": ["Within 1.5 eV of the Fermi level the density of states, per eV and atom and averaged over about 0.1 eV, is highest (2.00) at the lower end of that range. Within 1.5 eV of the Fermi level it is lowest (0.71) at +0.90 eV."]}, "run_times": {"this_property": ["Our DFT code, r²SCAN single point with density of states (4 atoms, 10×10×10 k-mesh, 18×18×18 k-mesh for the density of states, spin-polarised): 35 s on 4 vCPUs (AMD EPYC)."]}}